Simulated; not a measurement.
{"step": "SiCl3OCH(CH2N(CH3)2)(CH3)* → SiCl2OCH(CH2N(CH3)2)(CH3)* + Cl*", "face": "NiSi(010)", "about": "Part of a network of reactions for the thermal atomic layer deposition of NiSi on itself. The slab was cut from the crystal at rev-vdW-DF2's lattice (a = 5.156, b = 3.364, c = 5.600 Å), and is 6.7 Å thick, with its lowest 40% of atoms held and Ni and Si outermost. In rev-vdW-DF2 its surface energy is 16% above that of the lowest face that was tried, (111), at chemical potentials midway between those of the film's equilibria with its two neighbouring solids. In rev-vdW-DF2's tests of this slab with Cl, CO and an adatom, a finer k-mesh than the energies' moved an energy of adsorption by up to 0.01 eV (0.9%), a wider cell (where the site was the same) by 0.05 eV (3.9%), and more held layers by 0.03 eV (2.3%), where the percentages are of those energies' mean size. Large adsorbates in the wide cell also shift the top atoms sideways, by up to 0.5 Å, which those tests don't cover. ", "method": "Plane-wave PAW DFT in our DFT code. rev-vdW-DF2 made the structures and vibrations, from starts that learned potentials proposed, and r²SCAN+rVV10, optB88-vdW and RPBE are single points on those structures. optB88-vdW is close kin to rev-vdW-DF2, so their agreement shows little, and RPBE has no dispersion, so it binds large fragments too weakly. A star marks what is adsorbed. Each fragment is alone in its cell on a clean face, where a film that grows is crowded and rough. Energies are electronic, with no zero-point energy unless they say so. The slab is Ni60Si60, with its lowest 48 atoms held, in a cell of 1.73 nm² by 25 Å, with a dipole correction. Its k-mesh is 2×2 shifted for structures and 3×3 shifted for energies, which are extrapolated from a Gaussian smearing of 0.2 eV. Each energy had a search for lower electronic states. rev-vdW-DF2's also tested for a magnet, and the other methods have spin only where it found one. Wavenumbers are with the slab held still, so by the reduced mass the stretch of a bond to one of its atoms is too low, by up to about half where that atom is much the lighter. Reactants and products are each at their lowest found, and apart, from runs that aren't among those timed here. For a metal complex that any cycle doses, a whole silane, H2, O2, O3 and N2O, that is only among the forms in which it lands from the gas. Free molecules and solids were relaxed in rev-vdW-DF2 too, in cells and meshes of their own, and each method has one cutoff for them and the slab. Atoms count as bonded within 1.22 times the sum of their covalent radii plus 0.1 Å, and hollows of different stacking aren't told apart.", "search": "The learned potential PET-MAD began 18 scans and 40 guesses with the bonds half made, and refined the lowest, which it also tried at 24 other places. Another learned potential climbed from 32 copies of the lowest tops. DFT tried 2 of the lowest paths, and a lower one may exist. Moves between sites and conformers are taken to be faster than the step. One calculator jumped between all these structures, which is the likely cause of any warning on its trajectory's energy.", "known_errors": ["Against 15 barriers of small molecules on Ru, Rh, Ir and NiAl, derived from measurements (three are those of functionals that match molecular beams, one of them RPBE), the mean absolute error was 0.41 eV (46% of the mean size) in rev-vdW-DF2, 0.50 (55%) in r²SCAN+rVV10, 0.35 (39%) in optB88-vdW and 0.16 (18%) in RPBE. On average rev-vdW-DF2 put the 7 from the gas 0.56 eV (77%) too low, the 5 splittings on the surface 0.29 eV (31%) too low and the 3 recombinations 0.28 eV (22%) too high. In rev-vdW-DF2, 29 differences between them of over 0.2 eV (0.87 on average) were 58% off, and 86% had the right sign. So rev-vdW-DF2 missed our pass mark (0.2 eV and 25%, with differences under 50% off and 85% right in sign). RPBE met it. Trends between faces are barely tested. No measured case had a halogen, a precursor or a large ligand, or was on Mo or a silicide.", "A random 162 steps were searched again on PET-MAD alone, about three times as hard and from another seed. In rev-vdW-DF2 its top was over 0.1 eV lower (about 14% of a typical barrier) in 24, and that much higher in 11. Only 10 of the lower ones were converged saddles that lead to the products, and those were at most 0.5 eV lower.", "As a test of the program alone, VASP made r²SCAN+rVV10 single points on the same structures for 1099 steps of smaller fragments without spin. Its barriers differed from our DFT code's by a mean 0.004 eV (0.6% of their mean size), and by at most 0.03."], "outcome": "The top is a saddle that was converged on DFT's forces, with a negative curvature along its mode. DFT relaxations from its two sides gave the structures before and after it. Those could stop at 0.05 eV/Å, so either may be a shelf and no true minimum. It's the highest point of a path of several stages, not all of which DFT followed. The reactants are still whole on both sides of this saddle, so it only changes how they're bound. A further search went on from there towards the products, and its top lies 0.92 eV lower in rev-vdW-DF2.", "top_above_the_reactants_eV": {"rev-vdW-DF2": 0.65, "r²SCAN+rVV10": 0.7, "optB88-vdW": 0.73, "RPBE": 1.04, "range": "0.39 eV, 50% of their mean size (0.08 eV without RPBE)"}, "top_above_the_free_molecule_eV": {"rev-vdW-DF2": -0.77, "r²SCAN+rVV10": -0.95, "optB88-vdW": -0.73, "signs": "differ, but only by RPBE's"}, "reaction_energy_eV": {"rev-vdW-DF2": -1.37, "r²SCAN+rVV10": -1.55, "optB88-vdW": -1.27, "RPBE": -0.81, "range": "0.74 eV, 59% of their mean size (0.28 eV without RPBE)", "signs": "agree"}, "rates": {"about": "By transition-state theory, at kT/h over the highest in free energy of the top and the two sides, with no tunnelling, diffusion or count of equivalent paths. Where two fragments meet, a constant is per site, and is to be multiplied by both coverages. The adsorbate's atoms vibrate harmonically on a rigid slab, with imaginary modes and those under 50 cm⁻¹ raised to that, which understates the entropy of what is loosely bound.", "°C": [200, 300, 400], "forward": {"rev-vdW-DF2_zero_point_change_to_the_top_eV": -0.02, "rev-vdW-DF2_prefactor_over_the_top_at_300_°C_per_s": "1.4e+12", "log10_rate_constant_per_s": {"rev-vdW-DF2": [5.5, 6.7, 7.5], "r²SCAN+rVV10": [4.9, 6.2, 7.1], "optB88-vdW": [4.6, 6.0, 6.9], "RPBE": [1.3, 3.3, 4.6], "range": [4.2, 3.4, 2.9], "range_without_RPBE": [0.9, 0.7, 0.6]}}, "backward": {"rev-vdW-DF2_zero_point_change_to_the_top_eV": 0.0, "rev-vdW-DF2_prefactor_over_the_top_at_300_°C_per_s": "7.1e+12", "log10_rate_constant_per_s": {"rev-vdW-DF2": [-8.5, -4.8, -2.2], "r²SCAN+rVV10": [-11.1, -6.9, -3.9], "optB88-vdW": [-8.4, -4.7, -2.1], "RPBE": [-6.8, -3.4, -1.0], "range": [4.3, 3.5, 2.9], "range_without_RPBE": [2.7, 2.2, 1.8]}}, "from_the_gas": {"about": "Of an ideal gas that is trapped at every collision, and then either leaves or takes this step, on 15 sites a nm².", "collisions_per_site_and_s_at_10_Pa": [5200.0, 4800.0, 4400.0], "log10_chance_per_collision": {"rev-vdW-DF2": [0.0, -0.5, -1.2], "r²SCAN+rVV10": [0.0, 0.0, -0.2], "optB88-vdW": [-0.1, -0.7, -1.4], "RPBE": [-16.8, -15.0, -13.6], "range": [16.8, 15.0, 13.4], "range_without_RPBE": [0.1, 0.7, 1.2]}}}, "in_rev-vdW-DF2": {"apart": {"SiCl3OCH(CH2N(CH3)2)(CH3)*": "N to 1 Si", "SiCl2OCH(CH2N(CH3)2)(CH3)*": "N to 1 Si; O to 1 Si; Si to 1 Si", "Cl*": "Cl to 1 Si"}, "along_the_path": {"before": {"eV_against_the_top_on_the_structures_mesh": -0.62, "parting_Si20–Cl23_Å": 2.04, "bonded": "N to 1 Si"}, "top": {"eV_against_the_top_on_the_structures_mesh": 0.0, "parting_Si20–Cl23_Å": 2.18, "bonded": "N to 1 Si; Cl to 1 Ni"}, "after": {"eV_against_the_top_on_the_structures_mesh": -0.56, "parting_Si20–Cl23_Å": 2.57, "bonded": "N to 1 Si; Si to 1 Si; Cl to 1 Ni"}}, "at_the_top": {"bonds_to_the_slab_Å": {"N10–Si(s)": [2.07], "Cl23–Ni(s)": [2.44]}, "own_bonds_Å": {"C1–C5": 1.52, "C5–C7": 1.52, "C7–N10": 1.51, "N10–C11": 1.49, "N10–C15": 1.49, "C5–O19": 1.47, "O19–Si20": 1.68, "Si20–Cl21": 2.07, "Si20–Cl22": 2.12, "Si20–Cl23": 2.18}, "bader_charge_e": -0.33, "bader_charges_e": {"C1": 0.02, "C5": 0.43, "C7": 0.24, "N10": -1.1, "C11": 0.27, "C15": 0.27, "O19": -1.33, "Si20": 2.64, "Cl21": -0.73, "Cl22": -0.73, "Cl23": -0.68}, "work_function_eV": {"clean": 5.02, "with_it": 4.26}, "d_band_centre_of_the_bonded_atoms_when_clean_eV": -1.77, "largest_move_of_a_slab_atom_Å": 0.55, "wavenumbers_cm-1": "93i 33 49 54 68 74 98 105 124 140 154 168 193 203 230 236 252 268 284 307 314 341 379 412 421 449 493 522 566 649 768 874 885 900 961 977 1022 1065 1087 1106 1128 1165 1204 1260 1291 1308 1353 1365 1377 1395 1408 1415 1424 1433 1438 1441 1444 2893 2930 2933 2933 2985 3003 3006 3010 3011 3029 3033 3040", "structure_Å": "C1 0.00 0.00 3.64; H2 0.94 -0.06 4.21; H3 0.06 -0.70 2.79; H4 -0.83 -0.31 4.30; C5 -0.21 1.42 3.15; H6 -0.27 2.11 4.01; C7 -1.44 1.50 2.25; H8 -2.22 0.82 2.63; H9 -1.12 1.12 1.27; N10 -2.10 2.85 2.03; C11 -3.32 2.94 2.88; H12 -4.03 2.14 2.60; H13 -3.80 3.91 2.71; H14 -3.04 2.84 3.94; C15 -1.23 4.01 2.35; H16 -0.97 4.02 3.42; H17 -0.32 3.99 1.75; H18 -1.79 4.93 2.11; O19 0.93 1.81 2.32; Si20 2.40 2.50 2.75; Cl21 3.88 1.11 3.17; Cl22 1.91 3.13 4.71; Cl23 3.25 4.45 2.27; Si(s) -2.73 2.97 0.06; Ni(s) 4.45 4.51 0.15"}}, "notes": ["SiCl3OCH(CH2N(CH3)2)(CH3)* is taken as it lands from the gas, with no full bond from its Si to the slab. A form with one may be much lower, and may be the one in which it lands on another face.", "Whatever has over nine atoms other than H is in a wider cell than the rest. Each energy is taken against its own cell's clean slab."], "doubts": ["Some of these results are doubtful; see the notes after them."], "notes_on_the_results": {"doubts": ["SiCl3OCH(CH2N(CH3)2)(CH3)* moves distant atoms of the slab by up to 0.46 Å, so its energy may include a change of the face itself.", "SiCl2OCH(CH2N(CH3)2)(CH3)* moves distant atoms of the slab by up to 0.41 Å, so its energy may include a change of the face itself.", "The top moves distant atoms of the slab by up to 0.45 Å, so its energy may include a change of the face itself.", "On PET-MAD the molecule broke as it landed in 28 of 112 tries, so it probably also has a faster way to split than this one."]}, "run_times": ["a search for a fragment's poses with the learned potential PET-MAD (143 atoms): 1,971 s on 16 vCPUs (AMD EPYC).", "a search for a step's saddles with the learned potential PET-MAD, 2 runs (143 atoms): 1,841 to 3,807 s each on 16 vCPUs (AMD EPYC, Intel Xeon).", "rev-vdW-DF2 search for a saddle and its ends in our DFT code, with the learned potential PET-MAD choosing the steps, 3 runs (143 atoms): 1,429 to 4,332 s each on 16 vCPUs (AMD EPYC, Intel Xeon).", "rev-vdW-DF2 relaxation of a slab in our DFT code (120 atoms): 128 s on 16 vCPUs (Intel Xeon).", "rev-vdW-DF2 single point on a slab in our DFT code, with a search for lower electronic states, 3 runs (120 to 143 atoms): 95 to 801 s each on 16 vCPUs (AMD EPYC, Intel Xeon).", "r²SCAN+rVV10 single point on a slab in our DFT code, with a search for lower electronic states, 2 runs (120 to 143 atoms): 307 to 472 s each on 16 vCPUs (AMD EPYC, Intel Xeon).", "optB88-vdW single point on a slab in our DFT code, with a search for lower electronic states, 2 runs (120 to 143 atoms): 124 to 143 s each on 16 vCPUs (AMD EPYC, Intel Xeon).", "RPBE single point on a slab in our DFT code, with a search for lower electronic states, 2 runs (120 to 143 atoms): 119 to 316 s each on 16 vCPUs (Intel Xeon).", "searches for saddles and their ends with a learned potential, and not DFT (143 atoms): 31 s on one shared H100.", "rev-vdW-DF2 force constants of an adsorbate by finite differences in our DFT code, 4 runs (143 atoms): 1,044 to 1,602 s each on 16 vCPUs (AMD EPYC, Intel Xeon)."]}